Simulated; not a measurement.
{"formula": "MnO", "space_group": "Fm-3m", "property": "the paramagnet's gap, local moments and mass enhancement, from its d electrons' repulsion", "method": {"name": "DFT+DMFT, starting from the crystal as relaxed in r²SCAN+U (U = 1.7 eV on Mn)", "program": "w2dynamics 1.1.5; Quantum ESPRESSO 7.5; TRIQS 4.0.2", "settings": {"double_counting": "following", "kelvin": 600, "anion_u": true}, "run_in": "PBEsol+DMFT at 600 K", "by_quantity": ["band gap: PBEsol+DMFT at 600 K, paramagnetic"], "in_general": "Dynamical mean-field theory solves open d shells' density–density repulsion by quantum Monte Carlo, without magnetic order, spin–orbit coupling or correlations between atoms. It starts from DFT, with a fixed U lowering anions' p levels. U is from linear response (±0.5 eV), and J 70% of the atom's. Gaps are mostly within 1 eV of measurement (Fe₂O₃'s is nearly doubled), γ within about threefold. Some Mott insulators stay metallic. Its bands are r²SCAN's, or PBEsol's if that loop fails, lets a d count run away or loses a high spin. In our tests its gaps on r²SCAN's and PBEsol's bands differed by up to about 0.8 eV, either way. On r²SCAN's its γ was lower in 9 of 10 metals, typically by 15%, and so further below measurement in 8. On r²SCAN's bands over a third of the high-spin oxides of Mn, Fe and Co didn't settle, and so got no values. On PBEsol's, the fluoride MnF₂'s gap is 2 to 4 eV too narrow. Quantum ESPRESSO gives the bands and U. TRIQS gives the orbitals and lattice sums, and w2dynamics the Monte Carlo, which TRIQS repeats. Our own scripts run the loop, fit the self-energy, and derive gaps, masses and γ.", "caveats": ["A broad band may give none, though it holds many states. The gap is found from a self-energy that is continued from imaginary frequencies, so gaps that differ by under about 0.4 eV may differ only by noise.", "Hund's coupling, the double counting and the use of a U on anions were chosen here to suit measured gaps, masses and heat capacities, perhaps including this crystal's."]}, "values": {"paramagnet's_state_by_DMFT_(insulator_semimetal_bad_metal_damped_metal_or_Fermi_liquid)": "insulator", "paramagnet's_gap_by_DMFT_in_eV": 3.0, "magnetic_ions'_share_of_the_states_at_the_poorer_edge_of_the_gap_by_DMFT_taken_as_0_if_there_is_no_gap_or_a_wide_band_sets_it_in_%": 0, "mass_enhancement_by_DMFT": null, "electronic_heat_capacity_coefficient_γ_by_DMFT_per_formula_unit_in_mJ/(mol_K²)": null, "paramagnet's_largest_lasting_local_moment_along_one_axis_by_DMFT_in_μB": 4.8, "largest_instantaneous_local_moment_along_one_axis_by_DMFT_in_μB": 4.86}, "structure": {"cell": {"a": 4.442}, "sites": [["Mn", "4a", 0, 0, 0], ["O", "4b", 0.5, 0.5, 0.5]], "relaxed_in": "r²SCAN+U (U = 1.7 eV on Mn)", "starting_structure": "a measured one from the Crystallography Open Database"}, "notes_on_the_results": {"notes": ["DFT+DMFT of the paramagnet at 600 K, by w2dynamics and TRIQS on Quantum ESPRESSO's PBEsol bands without spin. The p levels are lowered by a fixed U, from linear response in other compounds: 8 eV on O. The d shells have U from linear response and J at 70% of the free atom's: 6.2 and 0.76 eV for Mn. r²SCAN's bands were tried first, but the loop didn't settle in two runs.", "The paramagnet is an insulator, with a gap of 3.0 eV, where the bands have none. A wide band with few states sets that gap. The main bodies of states begin 4.6 eV apart, and are 66% Mn d on the filled side and 90% Mn d on the empty one.", "Mn's d shell holds 5.13 electrons with its share of the bonds (5.47 in the bands), and that number fluctuates by ±0.38. Electrons in each orbital, lowest level first: t₂g 1.01 × 3; eg 1.05 × 2.", "Mn's moment is 4.86 μB at any instant, as a root mean square along one axis, and 4.84 μB of that lasts rather than being screened. Its d states peak at about −3.3 and +4.4 eV from the middle of the gap. Peaks that lie over 1 eV away are rough, and may merge. A broad band may give none, though it holds many states. The gap is found from a self-energy that is continued from imaginary frequencies, so gaps that differ by under about 0.4 eV may differ only by noise."]}, "run_times": {"this_calculation": ["Quantum ESPRESSO, DFPT@PBEsol linear-response Hubbard U with its ground state (2 atoms, 1 perturbed atom, coarse k- and q-meshes): 11 s on 16 vCPUs (AMD EPYC)."]}}